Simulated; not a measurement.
{"formula": "SrP3", "space_group": "C2/m", "property": "Seebeck coefficient against doping and temperature", "of": {"carriers": "electrons"}, "method": {"name": "Boltzmann equation at a constant relaxation time, on HSE06's bands with spin–orbit coupling, as our own script fitted them to its levels and r²SCAN's", "program": "The DFT code and BoltzTraP2 26.3.1", "known_error": "In our tests on five undoped semimetals at 300 K, it had the wrong sign in two, and missed the measured coefficients by 8 to 79 μV/K, while it gave another, Fe₂VAl, a false gap of about 1 eV. In later tests with the DFT code on ScAs and WSi₂, whose bands overlap by over 1 eV, it had the right signs, and missed their small coefficients by up to 7 μV/K. In our tests on 16 doped crystals with gaps under 1 eV in r²SCAN, it missed 66 measured coefficients by 20 μV/K in the median, and nine in ten by under 70."}, "notes": ["BoltzTraP2 interpolated the bands from 503 k-points that symmetry leaves distinct, and misses further points near the edges by about 1 meV.", "The undoped values hang on the gap, and the coefficient above all on the assumption that electrons and holes have the same relaxation time. At 300 K they hold only for a perfect crystal, since a real one's defects can outnumber so few carriers.", "Each mass is that of one parabolic band with as many electrons and the same conductivity or Seebeck coefficient. Those are of the electrons alone, and count the undoped crystal's own among them.", "The values without an axis are for grains of all orientations side by side. In so low a symmetry the axes are the conductivity's principal ones, which are found anew at each doping and temperature.", "While one sign of carrier conducts, the coefficient depends on how the relaxation time changes with energy, and not on its length. The second set of values has scattering in proportion to the density of states, which in doped crystals missed measurements by more, nearly always falling short, and sometimes had the wrong sign.", "Doping only moves the Fermi level in the static crystal's bands, which is crude at 10²¹ per cm³. Phonon drag and polarons are left out, and whether the crystal can be so doped or so heated isn't calculated.", "The remaining notes are on the crystal's structure and ground state.", "The measured crystal that matches it was made under high pressure, and may be only metastable at normal pressure."], "caution": "Some of these results are doubtful; see the notes after them.", "values": {"net_doping_per_cm3": [1e+18, 1e+19, 1e+20, 1e+21], "seebeck_coefficient_microvolt_per_K": {"300 K": [-268, -116, -42, null], "600 K": [-222, -192, -93, null], "900 K": [-64, -208, -144, null]}, "seebeck_coefficient_with_scattering_by_density_of_states_microvolt_per_K": {"300 K": [-200, -71, 9, null], "600 K": [-256, -128, -5, null], "900 K": [-183, -158, -29, null]}, "seebeck_coefficient_by_axis_microvolt_per_K": {"best conducting": {"300 K": [-247, -123, -39, null], "600 K": [-90, -201, -84, null], "900 K": [105, -248, -131, null]}, "second": {"300 K": [-285, -102, -43, null], "600 K": [-321, -174, -90, null], "900 K": [-197, -145, -173, null]}, "third": {"300 K": [-278, -122, -48, null], "600 K": [-285, -200, -112, null], "900 K": [-211, -225, -133, null]}}, "conductivity_over_relaxation_time_1e18_per_ohm_m_s": {"300 K": [0.15, 1.3, 9.7, null], "600 K": [0.2, 1.2, 9.5, null], "900 K": [0.72, 1.3, 9.1, null]}, "conductivity_over_relaxation_time_by_axis_1e18_per_ohm_m_s": {"best conducting": {"300 K": [0.18, 1.6, 13, null], "600 K": [0.23, 1.6, 12, null], "900 K": [0.98, 1.6, 11, null]}, "second": {"300 K": [0.17, 1.3, 8.4, null], "600 K": [0.22, 1.2, 8.0, null], "900 K": [0.69, 1.3, 8.3, null]}, "third": {"300 K": [0.11, 1.0, 7.4, null], "600 K": [0.15, 0.99, 7.9, null], "900 K": [0.5, 1.0, 7.4, null]}}, "undoped_seebeck_coefficient_microvolt_per_K": {"300 K": -90, "600 K": -36, "900 K": -26}, "undoped_seebeck_coefficient_with_scattering_by_density_of_states_microvolt_per_K": {"300 K": -441, "600 K": -250, "900 K": -178}, "undoped_seebeck_coefficient_by_axis_microvolt_per_K": {"best conducting": {"300 K": 144, "600 K": 160, "900 K": 146}, "second": {"300 K": -295, "600 K": -191, "900 K": -149}, "third": {"300 K": -482, "600 K": -278, "900 K": -226}}, "undoped_conductivity_over_relaxation_time_1e18_per_ohm_m_s": {"300 K": 0.0024, "600 K": 0.14, "900 K": 0.7}, "undoped_conductivity_over_relaxation_time_by_axis_1e18_per_ohm_m_s": {"best conducting": {"300 K": 0.004, "600 K": 0.21, "900 K": 1.0}, "second": {"300 K": 0.002, "600 K": 0.13, "900 K": 0.64}, "third": {"300 K": 0.0013, "600 K": 0.086, "900 K": 0.46}}, "undoped_carriers_of_each_sign_per_cm3": {"300 K": 9400000000000000.0, "600 K": 6.5e+17, "900 K": 3.8e+18}, "fermi_level_above_the_conduction_band_bottom_eV": {"300 K": [-0.01, 0.08, 0.32, null], "600 K": [-0.08, 0.05, 0.3, null], "900 K": [-0.08, 0.0, 0.26, null]}, "conductivity_mass_in_electron_masses": {"300 K": [0.19, 0.21, 0.29, null], "600 K": [0.22, 0.23, 0.3, null], "900 K": [0.25, 0.26, 0.31, null]}, "seebeck_mass_in_electron_masses": {"300 K": [0.17, 0.2, 0.31, null], "600 K": [0.2, 0.21, 0.36, null], "900 K": [0.25, 0.26, 0.42, null]}, "highest_power_factor_over_relaxation_time_1e10_W_per_m_K2_s": {"300 K": 4.7, "600 K": 18, "900 K": 37}, "doping_at_that_power_factor_per_cm3": {"300 K": 3e+20, "600 K": 4e+20, "900 K": 4e+20}, "seebeck_coefficient_at_that_power_factor_microvolt_per_K": {"300 K": -41, "600 K": -78, "900 K": -106}, "with_a_coefficient_of_at_least_100_microvolt_per_K": {"highest_power_factor_over_relaxation_time_1e10_W_per_m_K2_s": {"300 K": 1.8, "600 K": 6.3}, "doping_at_that_power_factor_per_cm3": {"300 K": 1e+19, "600 K": 6e+19}, "seebeck_coefficient_at_that_power_factor_microvolt_per_K": {"300 K": -116, "600 K": -100}}, "gap_of_these_bands_eV": 0.31}, "structure": {"cell": {"a": 9.199, "b": 7.343, "c": 5.747, "beta": 113.31}, "sites": [["Sr", "4i", 0.1624, 0, 0.3546], ["P", "4i", 0.4874, 0, 0.1884], ["P", "8j", 0.1406, 0.2463, 0.8215]], "relaxed_in": "r²SCAN", "starting_structure": "a measured one from the Crystallography Open Database"}, "ground_state": {"method": "r²SCAN", "program": "dft", "energy_above_hull_meV_per_atom": 0, "magnetic_order": "none"}, "notes_on_the_results": {"notes": ["The bands are r²SCAN's, corrected by a fit to HSE06's own levels at 102 k-points. Near the edges the fit misses a point that is left out of it by about 6 meV, on average.", "The bands have a gap of 0.31 eV, against next to no gap or overlap in r²SCAN with spin–orbit coupling.", "Within 0.3 eV of their bottom, the conduction bands have minima at the zone-boundary point k = (0, 0, 0.5) (one valley). Here k is in the reciprocal axes of the conventional cell. Valleys with a barrier of under 15 meV between them count as one.", "If the real crystal has a gap, even HSE06 may leave it too narrow or closed, since the structure was relaxed without one, which can move the bonds that set it.", "The undoped crystal's own electrons and holes change the coefficient by 10 μV/K or more up to 10¹⁸ per cm³ at 600 K and up to 10¹⁹ at 900 K, and the second set's often at heavier doping and lower temperature too. Those values hang on the gap, and on giving electrons and holes the same relaxation time.", "A null Seebeck coefficient at one doping is where the Fermi level would lie over 0.5 eV beyond the gap, which wasn't calculated.", "The highest power factor is sought among the dopings of 10¹⁷ to 10²¹ per cm³ that give the coefficient the carriers' own sign, and leave the Fermi level within 0.5 eV of the gap. At 300, 600 and 900 K it is still rising at one of those limits. At 300 and 600 K its coefficient is under 100 μV/K in size, so the carriers' own conduction of heat would leave a poor thermoelectric.", "The remaining notes are on the crystal's structure and ground state.", "The ground state's bands, in r²SCAN, touch or overlap only slightly, and that functional can close a real gap."]}, "run_times": {"this_property": ["r²SCAN+SOC single point with band energies, 6 runs (8 atoms, 5×5×5 k-mesh): from 7 s (bands at 5 k-points) to 33 s (bands at 215 k-points) on 16 vCPUs (AMD EPYC), summing to 1.7 min.", "Gaussian-process model of a hybrid's correction to the bands, 5 runs: 1 to 2 s each on 4 vCPUs (Intel Xeon), summing to 6 s.", "HSE06+SOC single point with band energies, 4 runs (8 atoms, 36 k-points, light settings): from 74 s to 87 s (both of those: bands at 20 k-points) on 16 vCPUs (AMD EPYC), summing to 5.3 min.", "BoltzTraP2, band interpolation and Boltzmann transport (8 atoms, 4 bands, 503 irreducible k-points): 23 s on 4 vCPUs (Intel Xeon).", "BoltzTraP2, band interpolation and search for valleys (8 atoms, 4 bands, 503 irreducible k-points): 19 s on 4 vCPUs (Intel Xeon).", "Together these used 1.9 vCPU-hours."]}}